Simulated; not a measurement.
{"reaction": "[VO₂(OH)₂]⁻ + H₄SiO₄ ⇌ [VO₂(H₃SiO₄)(OH)]⁻ + H₂O", "what": "Exchange of hydroxide, oxide or water for H₄SiO₄, to give V(V) with 1 × silicate, at a net charge of −1", "ligand": {"name": "silicate", "as_a_neutral_molecule": "H₄SiO₄", "SMILES_without_its_movable_protons,_and_with_its_donors_numbered": "[O-:1][Si]([O-:2])([O-:3])[O-:4]"}, "about": "An equilibrium in water at 25 °C and infinite dilution, of the sort that decides what wet etches, cleans and polishes dissolve and keep in solution. A complex here has one central atom, and is given in its lowest form found, with whatever number of bound waters that has. Ions and ligands are crossed to fill series, so many of these species would really precipitate, polymerise or react further, or form too slowly to be seen, and none of that is considered.", "series": ["Exchange of hydroxide, oxide or water for H₄SiO₄, to give M(V) with 1 × silicate, at a net charge of −1", "Exchange of hydroxide, oxide or water for L, with a charge of 0, to give V(V) with 1 × L, at a net charge of −1", "Exchange of hydroxide, oxide or water for H₄SiO₄, to give V(V) with n × silicate, at a net charge of −1", "Exchange of hydroxide, oxide or water for H₄SiO₄, to give V(V) with 1 × silicate, at a net charge of q"], "method": {"solvent": "There are two models of the water, both inside a continuum. The fuller one gives each solute 12 explicit outer waters, beyond any that are bound to its centre. The other has no outer waters. The continuum has no hydrogen bonds, and hydrates small or highly charged ions too weakly, so without outer waters a reaction that neutralises charge is often too favourable by many powers of ten.", "structures": "The learned potential OrbMol-v2, with a cheap continuum and corrections from DFT, searched the number of bound waters, the donors, the protons' places, the shape and the conformation. The lowest forms were then relaxed in B3LYP-D4 by PySCF, in C-PCM water with SMD's radii, with def2-SVP on H to F, def2-TZVP on heavier atoms (less the main groups' f functions), and diffuse functions on N, chalcogens and halogens. They were ranked by their free energy in ωB97M-V, the main method, less 8 kJ/mol for each bound water, which is our estimate of its gain from outer waters. The lowest was given outer waters, as were any close second and any likely form with one or two more bound waters, which may last only among outer ones. The lowest of those was then taken, by that method and the potential's vibrations, or by DFT's own where those were in doubt. It's used in every method. The model with no outer waters uses the form from which that cluster was begun, which needn't be its own lowest. Except under its clusters, a species is described below as it is with no outer waters.", "outer_waters": "The learned potential searched about 250 arrangements of the outer waters on that form, and B3LYP-D4 relaxed the whole of the likeliest cluster in which the solute keeps its protons and ligands. Its vibrations are from one-sided differences of DFT's forces, less the potential's estimate of their anharmonic error. A solute X has the chemical potential of X(H₂O)₁₂, less that of (H₂O)₁₂ at a twelfth of the liquid's concentration. One minimum so stands for the liquid's many arrangements. Bound waters may come off as it relaxes, which leaves more than 12 outer ones, and those further ones are subtracted at water's own chemical potential. The solute's conformation isn't searched again among the waters, so it may keep an inner hydrogen bond that they would really open. A free ligand, or an ion with only water's ligands, usually has the mean of two or three independent searches. Any CCSD(T) value with outer waters is ωB97M-V's, plus what CCSD(T) changes in the reaction without them, in which each proton is for this counted as H₃O⁺ less H₂O. There is none if a species has another form among the waters.", "free_energies": "All methods share the terms for nuclear motion: a rigid rotor with B3LYP-D4's unscaled harmonic vibrations, from differences of its forces, with Grimme's free-rotor entropy for modes under about 100 cm⁻¹. Small imaginary wavenumbers, which waters' nearly free turns often give, count as real. The terms include the spin's multiplicity and the symmetry number, which for a complex and its clusters is that of its donors on the nearest ideal polyhedron, halved if it's chiral and its ligand isn't. A linear complex has the whole molecule's, if that is larger. Other forms, conformers and orbital degeneracy aren't counted. Solutes are at 1 mol/L, and water is the pure liquid.", "stand_ins": "So it searched again, with a closed-shell element standing in for the centre, for the forms and outer waters of [VO₂(OH)₂]⁻, and for the forms and outer waters of [VO₂(H₃SiO₄)(OH)]⁻. DFT relaxed both results with the real element, and the second was taken if it was clearly lower or a new form.", "energies": "Final energies are single points by PySCF, in the def2-TZVPD basis with density fitting, in SMD's continuum of water at 25 °C, with SMD18's radii for Br and I and at least 2 Å for each metal. Elements past Kr have def2's scalar-relativistic core potentials, and there is no other relativity, no spin–orbit coupling and no counterpoise correction. The second continuum is C-PCM, with 1.2 times the van der Waals radii (1.32 Å for H, and at least 2.4 Å for metals) and no surface tensions. The values in a vacuum are on the same structures. There most ions with two or more negative charges don't bind their last electrons, which only the basis holds in. CCSD(T) is a composite estimate of its basis limit in a vacuum, with ωB97M-V's solvation energy added: Hartree–Fock in quadruple zeta, MP2's correlation extrapolated from triple and quadruple zeta (both by PySCF), and Psi4's DLPNO-CCSD(T) less its local MP2 in triple zeta, with its normal cut-offs, but for a tight one on pairs and looser ones on triples. The bases are jun-cc-pV(n+d)Z for H, B to F and Al to Cl, cc-pwCVnZ for the d block, and aug-cc-pwCVnZ less its highest diffuse shell for the heavier p block, with core potentials from Cu on. The d block's outer cores and the heavier p block's d shells are correlated, and other cores are frozen. On 14 small reactions of ours, the local approximation was 0.014 eV (0.6% of their mean size) from canonical CCSD(T) on average, and at most 0.04 eV (3%), and bound every complex a little too weakly. The local approximation can err more for a metal's oxo ions than for other species. On seven such reactions it was within 0.04 eV of canonical CCSD(T) for four, and off by 1.0, 2.2 and 2.3 powers of ten for the rest, the last being for HMnO₄'s pKa with no outer waters, which it puts at −2.0 against the canonical −4.3 (about 50% off).", "water": "With outer waters, a water molecule's chemical potential is the step from (H₂O)₁₂ to (H₂O)₁₃, by the means of about 16 searches of each. Without them, it's that of one molecule in the continuum, at 55.34 mol/L.", "properties": "Charges, spins and Wiberg's bond orders are of ωB97M-V's orbitals in SMD, in intrinsic atomic orbitals that are built on the free atoms' Hartree–Fock orbitals. The frontier levels are that calculation's too, where the lowest empty one is often a diffuse state, and the dipole is about the centre of mass.", "tests": "Of 464 species that were searched again with twice the starts, 13 came out over 14 kJ/mol lower with outer waters, which is 2.5 powers of ten in a constant, and 13 as much higher. The largest fall was 25 kJ/mol. Of 925 searches of outer waters on ions that had several, 1 ended over 25 kJ/mol above their middle one, or the lower of two. Such a stray is left out, but wouldn't be noticed in a complex with a ligand, which nearly always has only one. In 189 reactions with no outer waters, ωB97M-V/def2-QZVPPD was 2.9 kJ/mol from the main method on average (4.2% of their free energies' mean size). In 189 reactions with no outer waters, ωB97M-V by Psi4 was 0.9 kJ/mol from the main method on average (1.3% of their free energies' mean size).", "runs": "The runs below include those on rival forms, whose warnings needn't apply to the forms that are used."}, "doubts": ["Some of these results are doubtful; see the notes after them."], "results": [{"model": "with 12 outer waters", "equation": "[VO₂(OH)₂]⁻ + H₄SiO₄ ⇌ [VO₂(H₃SiO₄)(OH)]⁻ + H₂O", "known_error": "We found too few measured constants of this sort to check it. As a rough guide, this is the check of our binding constants. Against 553 binding constants that were measured, or follow from measured constants, ωB97M-V's values with 12 outer waters were 2.5 powers of ten off on average (50% of their mean size), with a mean error of +1.8.", "scatter": "Independent searches of one solute's outer waters scatter by about 6 kJ/mol, which here is a standard deviation of about 1.3 in the value.", "log₁₀ K of exchange": {"ωB97M-V": 2.5, "PBE0-D3(BJ)": 2.9, "r²SCAN-D4": 1.5, "CCSD(T)": 2.8}, "agreement": "The 4 methods agree in sign, and span 1.4, or 56% of ωB97M-V's value. They share the structures and the model of the water, whose errors aren't in that spread."}, {"model": "with no outer waters", "equation": "[VO₂(OH)₂]⁻ + H₄SiO₄ ⇌ [VO₂(H₃SiO₄)(OH)]⁻ + H₂O", "known_error": "We found too few measured constants of this sort to check it. As a rough guide, this is the check of our binding constants. Against 553 binding constants that were measured, or follow from measured constants, ωB97M-V's values with no outer waters were 9.3 powers of ten off on average (185% of their mean size), with a mean error of +9.3.", "log₁₀ K of exchange": {"ωB97M-V": 2.1, "PBE0-D3(BJ)": 2.2, "r²SCAN-D4": 2.1, "LC-ωPBE-D3(BJ)": 2.3, "CCSD(T)": 2.4}, "agreement": "The 5 methods agree in sign, and span 0.3, or 14% of ωB97M-V's value. They share the structures and the model of the water, whose errors aren't in that spread.", "in_another_continuum": {"ωB97M-V in C-PCM": 2.8}}], "free_energy's_parts_kJ_per_mol": {"ωB97M-V energy in a vacuum": -69.2, "ωB97M-V SMD solvation": 38.3, "B3LYP-D4 nuclear motion, with spin and symmetry": 19.1, "total with no outer waters": -11.8, "ωB97M-V change to the model with outer waters": -2.3, "total with 12 outer waters": -14.0}, "species": [{"species": "[VO₂(OH)₂]⁻", "spin": "singlet", "coordination_number": 4, "shape": "tetrahedral", "bonds_to_the_centre": [{"donor": "O", "B3LYP-D4_lengths_Å": [1.628, 1.633], "ωB97M-V_bond_orders": [1.69, 1.68]}, {"donor": "OH", "B3LYP-D4_lengths_Å": [1.829, 1.829], "ωB97M-V_bond_orders": [0.76, 0.76]}], "ωB97M-V_charges_e": {"V": 1.43, "OH, on average": -0.47, "O, on average": -0.75}, "most_positive_proton": {"on": "O", "ωB97M-V_charge_e": 0.404, "B3LYP-D4_bond_length_Å": 0.971}, "ωB97M-V_levels_eV": {"highest filled": -10.254, "lowest empty": 0.835}, "ωB97M-V_dipole_D": 5.62, "ωB97M-V_SMD_solvation_energy_kJ_per_mol": -290.9, "CCSD_T1_diagnostic": 0.0321, "B3LYP-D4_zero_point_energy_kJ_per_mol": 84.0, "symmetry_number": 2, "searched": {"relaxations by the learned potential": 528, "constitutions ranked by DFT": 24, "forms that DFT began to relax": 11}, "its_clusters_with_outer_waters": [{"hydrogen_bonds_given_to_the_outer_waters": 2, "hydrogen_bonds_taken_from_them": 6, "ωB97M-V_charge_on_them_e": -0.19, "B3LYP-D4_bonds_to_the_centre_Å": {"O": [1.629, 1.656], "OH": [1.798, 1.811]}, "ωB97M-V_chemical_potential_less_that_with_no_outer_waters_kJ_per_mol": 3.6}, {"hydrogen_bonds_given_to_the_outer_waters": 2, "hydrogen_bonds_taken_from_them": 6, "ωB97M-V_charge_on_them_e": -0.18, "B3LYP-D4_bonds_to_the_centre_Å": {"O": [1.641, 1.649], "OH": [1.788, 1.813]}, "ωB97M-V_chemical_potential_less_that_with_no_outer_waters_kJ_per_mol": 5.6}, {"hydrogen_bonds_given_to_the_outer_waters": 2, "hydrogen_bonds_taken_from_them": 7, "ωB97M-V_charge_on_them_e": -0.22, "B3LYP-D4_bonds_to_the_centre_Å": {"O": [1.627, 1.655], "OH": [1.791, 1.824]}, "ωB97M-V_chemical_potential_less_that_with_no_outer_waters_kJ_per_mol": 5.6}]}, {"species": "H₄SiO₄", "spin": "singlet", "the_ligands'_movable_protons_are_on": {"O": 4}, "most_positive_proton": {"on": "O", "ωB97M-V_charge_e": 0.428, "B3LYP-D4_bond_length_Å": 0.969}, "ωB97M-V_most_negative_donor's_charge_e": -0.92, "ωB97M-V_levels_eV": {"highest filled": -11.719, "lowest empty": 0.585}, "ωB97M-V_dipole_D": 0.04, "ωB97M-V_SMD_solvation_energy_kJ_per_mol": -61.8, "CCSD_T1_diagnostic": 0.011, "B3LYP-D4_zero_point_energy_kJ_per_mol": 146.7, "symmetry_number": 2, "searched": {"relaxations by the learned potential": 176, "constitutions ranked by DFT": 1, "forms that DFT began to relax": 5}, "its_clusters_with_outer_waters": [{"hydrogen_bonds_given_to_the_outer_waters": 4, "hydrogen_bonds_taken_from_them": 5, "ωB97M-V_charge_on_them_e": 0.13, "ωB97M-V_chemical_potential_less_that_with_no_outer_waters_kJ_per_mol": 3.9}, {"hydrogen_bonds_given_to_the_outer_waters": 4, "hydrogen_bonds_taken_from_them": 5, "ωB97M-V_charge_on_them_e": 0.13, "ωB97M-V_chemical_potential_less_that_with_no_outer_waters_kJ_per_mol": 3.7}, {"hydrogen_bonds_given_to_the_outer_waters": 4, "hydrogen_bonds_taken_from_them": 5, "ωB97M-V_charge_on_them_e": 0.12, "ωB97M-V_chemical_potential_less_that_with_no_outer_waters_kJ_per_mol": 6.5}]}, {"species": "[VO₂(H₃SiO₄)(OH)]⁻", "spin": "singlet", "coordination_number": 4, "shape": "tetrahedral", "bonds_to_the_centre": [{"donor": "O of H₃SiO₄", "B3LYP-D4_lengths_Å": [1.835], "ωB97M-V_bond_orders": [0.68]}, {"donor": "O", "B3LYP-D4_lengths_Å": [1.624, 1.635], "ωB97M-V_bond_orders": [1.72, 1.65]}, {"donor": "OH", "B3LYP-D4_lengths_Å": [1.816], "ωB97M-V_bond_orders": [0.8]}], "ωB97M-V_charges_e": {"V": 1.43, "H₃SiO₄": -0.55, "OH": -0.44, "O, on average": -0.72}, "the_ligands'_movable_protons_are_on": {"O": 3}, "most_positive_proton": {"on": "O", "ωB97M-V_charge_e": 0.424, "B3LYP-D4_bond_length_Å": 0.969}, "ωB97M-V_levels_eV": {"highest filled": -10.374, "lowest empty": 0.655}, "ωB97M-V_dipole_D": 6.42, "ωB97M-V_SMD_solvation_energy_kJ_per_mol": -283.5, "CCSD_T1_diagnostic": 0.0265, "B3LYP-D4_zero_point_energy_kJ_per_mol": 174.9, "symmetry_number": 1, "searched": {"relaxations by the learned potential": 440, "constitutions ranked by DFT": 50, "forms that DFT began to relax": 18}, "B3LYP-D4_harmonic_wavenumbers_cm⁻¹": "29 31 99 164 181 204 233 239 250 295 298 307 330 360 381 387 447 564 645 694 786 816 840 873 910 929 940 980 1007 3626 3775 3806 3813", "B3LYP-D4_atoms_Å": "V 0.000 0.000 0.000; O 2.042 2.665 0.904; Si 0.591 3.126 0.281; O -0.303 1.810 -0.029; O 0.741 3.946 -1.130; O -0.117 4.170 1.328; O -1.017 -0.781 1.287; O 1.577 -0.189 0.385; O -0.316 -0.637 -1.461; H 1.155 4.822 -1.118; H 2.228 1.709 0.825; H -0.147 3.929 2.266; H -1.853 -1.186 1.003", "its_clusters_with_outer_waters": [{"hydrogen_bonds_given_to_the_outer_waters": 4, "hydrogen_bonds_taken_from_them": 8, "ωB97M-V_charge_on_them_e": -0.06, "B3LYP-D4_bonds_to_the_centre_Å": {"O of H₃SiO₄": [1.81], "O": [1.629, 1.649], "OH": [1.795]}, "ωB97M-V_chemical_potential_less_that_with_no_outer_waters_kJ_per_mol": -1.6}], "the_first_cluster's_B3LYP-D4_atoms_Å": "V 0.000 0.000 0.000; O 2.617 2.423 -1.685; Si 1.331 2.958 -0.800; O 0.564 1.717 -0.101; O 0.263 3.733 -1.768; O 1.903 4.010 0.308; O -1.722 -0.001 0.506; O 0.871 -0.800 1.120; O 0.171 -0.713 -1.477; H 0.600 4.541 -2.255; H 2.413 1.670 -2.329; H 2.237 3.662 1.189; H -2.373 0.360 -0.174; O 1.983 0.444 -3.274; H 1.402 -0.074 -2.674; H 1.357 0.844 -3.925; O 2.125 6.680 -0.348; H 1.444 7.180 0.127; H 2.042 5.755 -0.015; O 4.691 1.221 -0.285; H 5.011 0.495 -0.842; H 4.000 1.669 -0.824; O 3.268 0.463 1.957; H 3.778 0.643 1.131; H 2.449 0.008 1.665; O 2.683 3.016 2.623; H 3.504 3.402 2.963; H 2.902 2.062 2.432; O 0.022 1.572 -4.851; H 0.010 1.312 -5.784; H -0.675 1.020 -4.421; O -3.293 1.058 -1.368; H -3.016 2.006 -1.342; H -2.833 0.688 -2.156; O -2.538 -0.443 3.087; H -2.276 -0.278 2.151; H -3.506 -0.423 3.076; O -1.680 -0.017 -3.371; H -1.013 -0.339 -2.714; H -2.011 -0.812 -3.816; O 1.394 5.866 -2.910; H 1.650 6.301 -2.064; H 2.221 5.422 -3.213; O 3.669 4.344 -3.443; H 3.377 3.619 -2.845; H 3.699 3.942 -4.324; O -2.433 3.671 -1.227; H -1.472 3.724 -1.450; H -2.870 4.260 -1.860"}], "notes_on_the_results": {"doubts": ["[VO₂(OH)₂]⁻: CCSD's T1 diagnostic is large, at 0.032, so CCSD(T) is less sure than usual."]}, "run_times": ["a search by a learned potential (OrbMol-v2, with a cheap continuum), with single points by B3LYP-D4 in C-PCM water in PySCF, 3 runs (3 to 13 atoms): 18 to 84 s each on 8 vCPUs (AMD EPYC).", "relaxation of the likeliest forms by B3LYP-D4 in C-PCM water, in PySCF, 5 runs (3 to 10 atoms): 17 to 154 s each on 4 vCPUs (AMD EPYC, Intel Xeon).", "a search by a learned potential (OrbMol-v2, with a cheap continuum), with single points and forces by B3LYP-D4 in C-PCM water in PySCF (16 atoms): 152 s on 8 vCPUs (AMD EPYC).", "a search by a learned potential (OrbMol-v2, with a cheap continuum and a closed-shell stand-in for the centre), with single points by B3LYP-D4 in C-PCM water in PySCF (13 atoms): 62 s on 8 vCPUs (AMD EPYC).", "a search by a learned potential (OrbMol-v2, with a cheap continuum and a closed-shell stand-in for the centre), with single points and forces by B3LYP-D4 in C-PCM water in PySCF (16 atoms): 234 s on 8 vCPUs (Intel Xeon).", "vibrations by B3LYP-D4 in C-PCM water, in PySCF, 3 runs (3 to 9 atoms): 5 to 172 s each on 4 vCPUs (AMD EPYC).", "def2-TZVPD single points in PySCF, in four functionals in SMD water, and in ωB97M-V also in C-PCM and a vacuum, 9 runs (3 to 13 atoms): 11 to 423 s each on 4 vCPUs (AMD EPYC, Intel Xeon).", "a search for forms with more bound waters by a learned potential (OrbMol-v2, with a cheap continuum), with single points by B3LYP-D4 in C-PCM water in PySCF, 2 runs (13 to 19 atoms): 42 to 92 s each on 8 vCPUs (AMD EPYC, Intel Xeon).", "a search of outer waters by a learned potential (OrbMol-v2, with a cheap continuum), 7 runs (43 to 49 atoms): 366 to 856 s each on 32 vCPUs (AMD EPYC, Intel Xeon).", "relaxation with outer waters by B3LYP-D4 in C-PCM water, in PySCF, 11 runs (43 to 49 atoms): 342 to 1,091 s each on 16 vCPUs (AMD EPYC, Intel Xeon).", "a search of outer waters by a learned potential (OrbMol-v2, with a cheap continuum), with a closed-shell stand-in for the centre, 4 runs (43 to 49 atoms): 455 to 1,143 s each on 32 vCPUs (AMD EPYC, Intel Xeon).", "vibrations with outer waters by B3LYP-D4 in C-PCM water, in PySCF, 8 runs (43 to 49 atoms): 1,294 to 2,607 s each on 32 vCPUs (AMD EPYC).", "def2-TZVPD single points in PySCF, in three functionals in SMD water, 7 runs (43 to 49 atoms): 561 to 1,126 s each on 16 vCPUs (AMD EPYC, Intel Xeon).", "a search by a learned potential (OrbMol-v2, with a cheap continuum), with single points and forces by B3LYP-D4 in C-PCM water in PySCF (22 atoms): 391 s on 16 vCPUs (AMD EPYC).", "relaxation of the likeliest forms by B3LYP-D4 in C-PCM water, in PySCF, 2 runs (16 to 19 atoms): 448 to 455 s each on 8 vCPUs (AMD EPYC).", "a search by a learned potential (OrbMol-v2, with a cheap continuum and a closed-shell stand-in for the centre), with single points and forces by B3LYP-D4 in C-PCM water in PySCF (22 atoms): 463 s on 16 vCPUs (AMD EPYC).", "vibrations by B3LYP-D4 in C-PCM water, in PySCF (13 atoms): 167 s on 16 vCPUs (AMD EPYC)."]}